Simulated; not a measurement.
{"formula": "BaCo2B2", "space_group": "I4/mmm", "property": "Bader charges", "method": {"name": "r²SCAN, with Bader's analysis of the density", "program": "our DFT code", "known_error": "In our tests on over 100 crystals, our DFT code's and VASP's mean charges of an element differed by 0.01 e in the median, and by about 0.3 e at most, in perchlorates, where our DFT code's match a calculation with all the electrons."}, "notes": ["A Bader charge is not an oxidation state: in a salt it's usually smaller, and in an alloy it also counts how the atoms share the space.", "Our own script averages the atoms' charges, and gives any maximum of the density on a bond between two like atoms of a non-metal or metalloid to those atoms.", "Electrons between the atoms, as in an electride, count as an atom's unless the density has a maximum there.", "The remaining notes are on the crystal's structure and ground state.", "r²SCAN puts the magnetic metals Cr, Fe and Co too low in energy beside many of their compounds, so one that has been made can seem unstable, most of all where that element is among its competing phases."], "structure": {"cell": {"a": 3.624, "c": 11.366}, "sites": [["Ba", "2a", 0, 0, 0], ["Co", "4d", 0, 0.5, 0.25], ["B", "4e", 0, 0, 0.3138]], "relaxed_in": "r²SCAN", "starting_structure": "a calculated one from the Alexandria database"}, "values": {"mean_charges_e": {"Ba": 1.22, "Co": -0.08, "B": -0.53}, "mean_basin_volumes_Å3": {"Ba": 25.1, "Co": 12.2, "B": 12.5}}, "ground_state": {"method": "r²SCAN", "program": "our DFT code", "energy_above_hull_meV_per_atom": 12, "magnetic_order": "none"}, "run_times": {"this_property": ["Our DFT code, r²SCAN single point with Bader charges (5 atoms, 1,200 k-points): 16 s on 4 vCPUs (AMD EPYC)."]}}